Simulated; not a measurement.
{"formula": "La2Si2O7", "space_group": "C2/m", "property": "self-trapping of a carrier as a small polaron", "of": {"carrier": "electron"}, "method": {"name": "r²SCAN supercell at one k-point, searched from several distortions in PBEsol, with the carrier's self-interaction avoided by taking its energy from an orbital of the distorted, neutral cell and its forces from a run with a twentieth of it, and corrected for the cell's size", "program": "VASP 6.6.1, with our DFT code for the permittivities, and pydefect 0.10.1 for the correction", "known_error": "In 34 cases in oxides and halides, of which only three were free holes, it agreed with measurement on whether a carrier traps itself."}, "notes": ["The remaining notes are on the crystal's structure and ground state.", "The gap in r²SCAN is typically 20 to 30% too narrow, by our tests."], "caution": "Some of these results are doubtful; see the notes after them.", "structure": {"cell": {"a": 7.269, "b": 9.497, "c": 4.771, "beta": 100.81}, "sites": [["La", "4g", 0, 0.3029, 0], ["Si", "4i", 0.2116, 0, 0.4194], ["O", "2c", 0, 0, 0.5], ["O", "4i", 0.3647, 0, 0.7146], ["O", "8j", 0.2344, 0.1415, 0.2347]], "relaxed_in": "r²SCAN", "starting_structure": "a calculated one from the Alexandria database"}, "values": {"trapping_energy_eV": null}, "ground_state": {"method": "r²SCAN", "program": "our DFT code", "energy_above_hull_meV_per_atom": 62, "magnetic_order": "none"}, "notes_on_the_results": {"notes": ["The supercell has 66 atoms, and its images lie 9.5 Å apart. In that cell, at one mean-value k-point, away from Γ, VASP relaxed two starting distortions with PBEsol, and then with r²SCAN the lowest that stayed localised. In r²SCAN, at that k-point, the undistorted cell's lowest empty orbital is 82% on La and 18% on O, counting only what lies within spheres about the atoms, which would miss much of it if it is s-like. The electron's level is the energy of the lowest empty orbital of the distorted, neutral cell.", "Self-trapping energy: not settled, since the electron is bound by 0.76 eV on La, whose empty 4f levels r²SCAN puts too low, so neither the site nor the energy can be trusted.", "In the lowest state whose relaxation finished in r²SCAN, the electron traps itself and gains 0.76 eV over a free one at the conduction-band bottom, and its level lies 2.24 eV below that edge. These numbers, and the structure below, are only for information and may be wrong.", "100% of its orbital is on one La. The La's 6 bonds to O, of 2.40 to 2.46 Å, lengthen by between 0.17 and 0.27 Å.", "These energies already include pydefect's correction for the cell's small size, mostly for the ions' polarisation beyond it. It lowers the electron's energy by 0.44 eV and deepens its level by 0.87 eV, but those parts depend on the supercell. The correction uses a high-frequency permittivity of 3.0 to 3.3 by axis, and a static permittivity of 9.8 to 11.5 by axis. The distortion reaches right across the cell, whose far atoms move by 0.12 Å, so a larger cell might change the energy by more than usual.", "The remaining notes are on the crystal's structure and ground state.", "The crystal lies 62 meV per atom above another structure of this formula, in space group P4_1."]}, "run_times": {"this_property": ["Our DFT code, r²SCAN single point (11 atoms, 75 k-points): 8 s on 4 vCPUs (AMD EPYC).", "Our DFT code, r²SCAN DFPT Γ-point phonons, permittivity and Born charges with their ground state (11 atoms, 75 k-points, further k-points of its own for the field's response): 17 s on 16 vCPUs (AMD EPYC).", "pydefect, finite-size charge corrections, 3 runs: 2 s each on 4 vCPUs (Intel Xeon), summing to 6 s."]}}